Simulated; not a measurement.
{"formula": "LaMg3Sb3", "space_group": "R-3", "property": "band gap", "method": {"name": "HSE06, without phonons or spin–orbit coupling, but for the values that name the coupling", "program": "dft", "known_error": "In our tests on 150 semiconductors to which it gave 1 to 4 eV, HSE06 missed the measured gap by 0.3 eV on average, and was up to about 1 eV too narrow in ionic ones."}, "notes": ["HSE06's band edges were sought on its k-mesh, at points where the ground state's bands lie at or near their edges, and where its own levels pointed to a narrower gap. So a place that symmetry doesn't fix is usually taken from those bands, and is only rough.", "The change that spin–orbit coupling makes to the gap is from HSE06 made self-consistent with it.", "In our tests on 16 gaps under 4 eV, HSE06 with the coupling was 0.2 eV narrower than measured on average, and it can be 1 eV narrower in an ionic crystal.", "Coordinates of k are in the reciprocal axes of the conventional cell."], "structure": {"cell": {"a": 8.122, "c": 22.649}, "sites": [["La", "6c", 0, 0, 0.1662], ["Mg", "18f", 0.0041, 0.3263, 0.6221], ["Sb", "18f", 0.0027, 0.3416, 0.4174]], "relaxed_in": "r²SCAN+rVV10", "starting_structure": "a calculated one from the Alexandria database"}, "values": {"band_gap_eV": 1.14, "gap_type": "indirect", "valence_top_at": "Γ", "conduction_bottom_at": "near k = (0, 0.5, 0.6)", "least_direct_gap_eV": 1.75, "least_direct_gap_at": "near k = (0.35, 0.03, 0.19)", "band_gap_with_spin_orbit_eV": 0.97, "least_direct_gap_with_spin_orbit_eV": 1.67}, "ground_state": {"method": "r²SCAN+rVV10", "program": "dft", "energy_above_hull_meV_per_atom": 0, "band_gap_eV": 1.03, "band_gap_with_spin_orbit_eV": 0.89, "magnetic_order": "none"}, "run_times": {"this_property": ["HSE06 single point with band energies, 2 runs (14 atoms): 18 s (2×2×2 k-mesh, bands at 2 k-points) and 49 s (50 k-points, bands at 4 k-points) on 16 vCPUs (AMD EPYC).", "HSE06+SOC single point with band energies (14 atoms, 2×2×2 k-mesh, bands at 2 k-points): 2.0 min on 32 vCPUs (AMD EPYC).", "Together these used 83 vCPU-minutes."]}}